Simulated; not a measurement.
{"formula": "Ba3Sr3As4P2", "space_group": "P-62m", "property": "Seebeck coefficient against doping and temperature", "of": {"carriers": "electrons"}, "method": {"name": "Boltzmann equation at a constant relaxation time, on r²SCAN's bands with spin–orbit coupling and without rVV10", "program": "The DFT code and BoltzTraP2 26.3.1", "known_error": "In our tests on 18 doped crystals with gaps under 1 eV in r²SCAN, it missed 76 measured coefficients by 24 μV/K in the median, and nine in ten by under 100."}, "notes": ["BoltzTraP2 interpolated the bands from 127 k-points that symmetry leaves distinct, and misses further points near the edges by about 1 meV.", "The undoped values hang on the gap, and the coefficient above all on the assumption that electrons and holes have the same relaxation time. At 300 K they hold only for a perfect crystal, since a real one's defects can outnumber so few carriers. At 300 K the coefficient can be tens of μV/K off, since the sums count no state over 18 kT from the Fermi level.", "Each mass is that of one parabolic band with as many electrons and the same conductivity or Seebeck coefficient. Those are of the electrons alone, and count the undoped crystal's own among them.", "While one sign of carrier conducts, the coefficient depends on how the relaxation time changes with energy, and not on its length. The second set of values has scattering in proportion to the density of states, which in doped crystals missed measurements by more, nearly always falling short, and sometimes had the wrong sign.", "Doping only moves the Fermi level in the static crystal's bands, which is crude at 10²¹ per cm³. Phonon drag and polarons are left out, and whether the crystal can be so doped or so heated isn't calculated."], "caution": "Some of these results are doubtful; see the notes after them.", "structure": {"cell": {"a": 8.37, "c": 6.387}, "sites": [["Ba", "3f", 0.3568, 0, 0], ["Sr", "3g", 0.6979, 0, 0.5], ["As", "4h", "1/3", "2/3", 0.3048], ["P", "2e", 0, 0, 0.1809]], "relaxed_in": "r²SCAN+rVV10", "starting_structure": "a calculated one from the Open Quantum Materials Database"}, "values": {"net_doping_per_cm3": [1e+18, 1e+19, 1e+20, 1e+21], "seebeck_coefficient_microvolt_per_K": {"300 K": [-416, -226, -85, -36], "600 K": [-498, -327, -157, -71], "900 K": [-308, -369, -218, -99]}, "seebeck_coefficient_with_scattering_by_density_of_states_microvolt_per_K": {"300 K": [-355, -169, -39, 14], "600 K": [-434, -254, -86, 1], "900 K": [-308, -293, -129, -12]}, "seebeck_coefficient_by_axis_microvolt_per_K": {"a": {"300 K": [-406, -215, -71, -29], "600 K": [-432, -302, -128, -40], "900 K": [-22, -277, -176, -75]}, "c": {"300 K": [-418, -228, -87, -37], "600 K": [-510, -332, -162, -73], "900 K": [-374, -383, -223, -101]}}, "conductivity_over_relaxation_time_1e18_per_ohm_m_s": {"300 K": [0.088, 0.87, 7.8, 50], "600 K": [0.084, 0.78, 7.2, 49], "900 K": [0.31, 0.77, 6.5, 46]}, "conductivity_over_relaxation_time_by_axis_1e18_per_ohm_m_s": {"a": {"300 K": [0.023, 0.22, 1.7, 4.6], "600 K": [0.02, 0.18, 1.4, 4.9], "900 K": [0.086, 0.16, 1.2, 4.9]}, "c": {"300 K": [0.22, 2.2, 20, 140], "600 K": [0.21, 2.0, 19, 140], "900 K": [0.75, 2.0, 17, 130]}}, "undoped_seebeck_coefficient_microvolt_per_K": {"300 K": -433, "600 K": -290, "900 K": -271}, "undoped_seebeck_coefficient_with_scattering_by_density_of_states_microvolt_per_K": {"300 K": -605, "600 K": -370, "900 K": -293}, "undoped_seebeck_coefficient_by_axis_microvolt_per_K": {"a": {"300 K": 110, "600 K": 78, "900 K": 43}, "c": {"300 K": -627, "600 K": -404, "900 K": -351}}, "undoped_conductivity_over_relaxation_time_1e18_per_ohm_m_s": {"300 K": 3.8e-05, "600 K": 0.024, "900 K": 0.28}, "undoped_conductivity_over_relaxation_time_by_axis_1e18_per_ohm_m_s": {"a": {"300 K": 1.5e-05, "600 K": 0.0084, "900 K": 0.085}, "c": {"300 K": 8.5e-05, "600 K": 0.054, "900 K": 0.66}}, "undoped_carriers_of_each_sign_per_cm3": {"300 K": 300000000000000.0, "600 K": 2.2e+17, "900 K": 3.1e+18}, "fermi_level_above_the_conduction_band_bottom_eV": {"300 K": [-0.06, 0.01, 0.13, 0.4], "600 K": [-0.18, -0.06, 0.1, 0.38], "900 K": [-0.23, -0.14, 0.05, 0.35]}, "conductivity_mass_in_electron_masses": {"300 K": [0.32, 0.32, 0.36, 0.56], "600 K": [0.36, 0.36, 0.39, 0.57], "900 K": [0.41, 0.41, 0.44, 0.61]}, "seebeck_mass_in_electron_masses": {"300 K": [0.55, 0.56, 0.64, 1.2], "600 K": [0.63, 0.63, 0.7, 1.2], "900 K": [0.74, 0.74, 0.8, 1.2]}, "highest_power_factor_over_relaxation_time_1e10_W_per_m_K2_s": {"300 K": 6.6, "600 K": 25, "900 K": 46}, "doping_at_that_power_factor_per_cm3": {"300 K": 1e+21, "600 K": 1e+21, "900 K": 1e+21}, "seebeck_coefficient_at_that_power_factor_microvolt_per_K": {"300 K": -36, "600 K": -71, "900 K": -99}, "with_a_coefficient_of_at_least_100_microvolt_per_K": {"highest_power_factor_over_relaxation_time_1e10_W_per_m_K2_s": {"300 K": 5.7, "600 K": 20, "900 K": 46}, "doping_at_that_power_factor_per_cm3": {"300 K": 5e+19, "600 K": 3e+20, "900 K": 1e+21}, "seebeck_coefficient_at_that_power_factor_microvolt_per_K": {"300 K": -113, "600 K": -101, "900 K": -101}}, "gap_of_these_bands_eV": 0.55}, "ground_state": {"method": "r²SCAN+rVV10", "program": "dft", "energy_above_hull_meV_per_atom": 19, "magnetic_order": "none"}, "notes_on_the_results": {"notes": ["The undoped crystal's own electrons and holes change the coefficient by 10 μV/K or more up to 10¹⁸ per cm³ at 600 K and up to 10¹⁹ at 900 K, and the second set's often at heavier doping and lower temperature too. Those values hang on the gap, and on giving electrons and holes the same relaxation time. r²SCAN usually makes a gap too narrow. HSE06 gives these bands a gap of 0.87 eV.", "The bands have a gap of 0.55 eV, against a gap of 0.62 eV without spin–orbit coupling.", "Within 0.3 eV of their bottom, the conduction bands have minima at A (one valley). Valleys with a barrier of under 15 meV between them count as one.", "The values without an axis are for grains of all orientations side by side. It can conduct under 5% as well in the plane of a and b as it does at best, so the coefficient there is of little use, and a few carriers of the other sign can set it.", "The highest power factor is sought among the dopings of 10¹⁷ to 10²¹ per cm³ that give the coefficient the carriers' own sign, and leave the Fermi level within 0.5 eV of the gap. At 300, 600 and 900 K it is still rising at one of those limits. At 300, 600 and 900 K its coefficient is under 100 μV/K in size, so the carriers' own conduction of heat would leave a poor thermoelectric.", "The remaining notes are on the crystal's structure and ground state.", "At its size, the gap in r²SCAN+rVV10 is typically 20 to 40% too narrow, by our tests, and can be under half the real one."]}, "run_times": {"this_property": ["r²SCAN single point, 2 runs (12 atoms): 19 s (36 k-points) and 24 s (150 k-points) on 4 vCPUs (AMD EPYC).", "r²SCAN single point with band energies (12 atoms, 80 k-points, bands at 64 k-points): 19 s on 16 vCPUs (AMD EPYC).", "r²SCAN single point with band energies, 2 runs (12 atoms, 80 k-points): 19 s (bands at 6 k-points) and 22 s (bands at 13 k-points) on 4 vCPUs (AMD EPYC).", "r²SCAN+SOC single point with band energies, 4 runs (12 atoms, 80 k-points): from 31 s (bands at 73 k-points) to 90 s (bands at 59 k-points) on 16 vCPUs, summing to 3.5 min.", "BoltzTraP2, band interpolation and Boltzmann transport (12 atoms, 18 bands, 127 irreducible k-points): 9 s on 4 vCPUs (Intel Xeon).", "BoltzTraP2, band interpolation and search for valleys (12 atoms, 18 bands, 127 irreducible k-points): 6 s on 4 vCPUs (Intel Xeon).", "Together these used 67 vCPU-minutes."]}}